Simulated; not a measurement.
{"formula": "Sr3WO6", "space_group": "P2_1/c", "property": "surface energy and band edges", "of": {"face": "(0 1 0)", "termination": "O, with O at 0.54 Å beneath it as cut"}, "method": {"name": "r²SCAN on a slab", "program": "dft"}, "notes": ["The cut isn't flat, but goes round some atoms.", "The cut breaks 24.7 Sr–O (2.42 to 3.08 Å) bonds per nm², for the two new faces together.", "The slab is bare and stoichiometric. A learned potential (PET-OMat) chose its cut and starting positions, from which r²SCAN relaxed it.", "The values leave out spin–orbit coupling.", "The remaining notes are on the crystal's structure and ground state.", "In a wide-gap oxide of Ti, V, Nb, Ta, Mo or W, the gap in r²SCAN is typically 0 to 15% below the measured edge of absorption, by our tests."], "caution": "Some of these results are doubtful; see the notes after them.", "values": {"surface_energy_J_per_m2": null, "ionisation_energy_eV": null, "electron_affinity_eV": null}, "structure": {"cell": {"a": 5.821, "b": 6.07, "c": 10.18, "beta": 124.89}, "sites": [["Sr", "2a", 0, 0, 0], ["Sr", "4e", 0.2314, 0.0519, 0.7454], ["W", "2d", 0.5, 0, 0.5], ["O", "4e", 0.1858, 0.1731, 0.4552], ["O", "4e", 0.2697, 0.7371, 0.4355], ["O", "4e", 0.385, 0.0467, 0.2828]], "relaxed_in": "r²SCAN", "starting_structure": "a calculated one from the Materials Project", "slab": {"atoms": 40, "thickness_A": 12.1, "surface_cell": {"a": 5.82, "b": 8.35, "gamma": 90.0}}}, "ground_state": {"method": "r²SCAN", "program": "dft", "energy_above_hull_meV_per_atom": 6, "magnetic_order": "none"}, "notes_on_the_results": {"notes": ["More than 3.5 Å below the face, neighbouring atoms move 1.1 Å against each other as the slab relaxes, so it may no longer be a piece of this crystal. So its figures are unreliable, and none is given as a value.", "The remaining notes are on the crystal's structure and ground state.", "The crystal lies 6 meV per atom above another structure of this formula, one from the Materials Project in space group P1."], "on_the_method": {"known_error": "None applies, since it gives no value."}}, "run_times": {"this_property": ["The learned potential PET-OMat, first guess at the structure, which DFT may not use (20 atoms): 10 s on 4 vCPUs (AMD EPYC).", "The learned potential PET-OMat, screening and relaxations of candidate slabs, 3 runs (at most 128 atoms): from 3.4 min (1 face) to 21 min (14 faces) on 16 vCPUs (AMD EPYC), summing to 30 min.", "r²SCAN single point, 7 runs (cell with vacuum): from 19 s (40 atoms, 12 k-points) to 38 s (60 atoms, 16 k-points) on 16 vCPUs (AMD EPYC), summing to 3.4 min.", "r²SCAN single point, 3 runs (40 atoms, cell with vacuum): from 34 s to 48 s (both of those: 6 k-points) on 4 vCPUs (AMD EPYC), summing to 2.0 min.", "r²SCAN single point, 4 runs: from 11 s (20 atoms, 48 k-points) to 76 s (40 atoms, 16 k-points, cell with vacuum) on 4 vCPUs, summing to 1.9 min.", "r²SCAN relaxation in a fixed cell (40 atoms, 9 k-points, cell with vacuum, 8 steps): 2.9 min on 4 vCPUs (AMD EPYC 7R13).", "r²SCAN relaxation in a fixed cell, 6 runs (cell with vacuum): from 23 s (40 atoms, 6 k-points, 7 steps) to 58 s (60 atoms, 9 k-points, 10 steps) on 16 vCPUs (AMD EPYC), summing to 3.5 min.", "r²SCAN single point with band energies, 3 runs (60 atoms, cell with vacuum): from 67 s (12 k-points, bands at 16 k-points) to 88 s (16 k-points, bands at 29 k-points) on 16 vCPUs (AMD EPYC), summing to 4.0 min.", "r²SCAN single point with band energies, 2 runs (20 atoms, 24 k-points, bands at 1 k-point): 11 to 12 s each on 4 vCPUs (AMD EPYC).", "HSE06 single point with band energies (20 atoms, 24 k-points, bands at 5 k-points): 28 s on 16 vCPUs (AMD EPYC).", "HSE06 single point, 3 runs (40 atoms, cell with vacuum): from 39 s (4 k-points) to 76 s (6 k-points) on 16 vCPUs (AMD EPYC), summing to 2.9 min.", "Together these used 12 vCPU-hours.", "These runs were for 4 cuts of its faces together."]}}